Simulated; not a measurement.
{"formula": "NbV4Sn", "space_group": "F-43m", "property": "magnetic ground state among collinear orders", "method": {"name": "r²SCAN", "program": "dft", "known_error": "On metals of V to Ni other than oxides and halides in our tests, it told rightly whether a magnet has a net moment or is an antiferromagnet in 82 of 96, made strong magnets' net moments 14% too large on average, and gave moments to 13 of 22 that have no magnetic order. Its competing phases and elements may have used any of our builds. Put on one zero, their energies agreed within 0.13 meV per atom in nine of ten, but about one magnetic run in fifty ended in another state."}, "notes": ["The moments are spins alone, and a site's is that within a sphere whose radius is about 0.4 of its atom's shortest bond.", "The values with spin–orbit coupling rest on a further run, with no atom moved and the spins started along c. All the others leave it out.", "The polarisation is averaged over about 0.1 eV.", "Moments that are too large can reverse the polarisation's sign, as they do in iron.", "In our tests r²SCAN made most magnetic metals' net moments too large, a few by over half. A weak moment can be several times too large, and even a large one may not be real."], "caution": "Some of these results are doubtful; see the notes after them.", "values": {"magnetic_order": "ferromagnetic", "kind_of_order_is_decided_in_this_method": false, "net_moment_μB_per_formula_unit": 1.09, "magnetisation_T": 0.14, "site_moments_μB": {"Nb": 0.09, "V": 0.18}, "spin_polarisation_at_fermi_level_percent": 15, "with_spin_orbit": {"sizes_of_spin_moments_μB": {"V": 0.18}, "net_spin_moment_μB_per_formula_unit": 1.06}, "without_it_on_the_same_k_points": {"sizes_of_spin_moments_μB": {"V": 0.18}, "net_spin_moment_μB_per_formula_unit": 1.06}, "list_of_orders": [{"order": "parallel spins", "energy_meV_per_magnetic_atom": 0}, {"order": "spins opposed in half of the V–V pairs at 2.48 Å", "energy_meV_per_magnetic_atom": 0.1}, {"order": "spins opposed in 2/3 of the V–V pairs at 2.48 Å (0.3 μB on V)", "energy_meV_per_magnetic_atom": 0.5}, {"order": "no moments", "energy_meV_per_magnetic_atom": 1.6}]}, "structure": {"cell": {"a": 7.156}, "sites": [["Nb", "4a", 0, 0, 0], ["V", "16e", 0.6274, 0.6274, 0.6274], ["Sn", "4c", 0.25, 0.25, 0.25]], "relaxed_in": "r²SCAN", "starting_structure": "a calculated one from the Alexandria database"}, "ground_state": {"method": "r²SCAN", "program": "dft", "energy_above_hull_meV_per_atom": 103}, "notes_on_the_results": {"notes": ["By their coarse meshes of k-points, the list's energies can be several meV off.", "The magnetic order is undecided, since the lowest states are too close to rank with confidence. One of them has a net moment of 0.8 μB per formula unit, and the values are for another. DFT often gives a metal weak moments that the real one lacks, so this one's may not be real.", "This is the lowest state found from eight collinear starts. The list's distances and energies, per V, are from rougher runs with fewer k-points, on the structure relaxed from parallel spins. With the full k-points, and relaxed only where that promised a gain, the best other state lies 0.1 meV per V higher."]}}